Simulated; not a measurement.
{"formula": "Rb2MnSiS4", "space_group": "Fddd", "property": "altermagnetism and spin splitting", "method": {"name": "r²SCAN+rVV10", "program": "dft", "known_error": "Its classing of a given order agreed with a second analysis for all 137 antiferromagnets in our tests, so it is as sure as the calculated order and structure."}, "notes": ["These values belong to the calculated collinear order, which may well not be the real one, and another order would have others.", "The remaining notes are on the crystal's structure and ground state.", "Without a U, the gap in r²SCAN+rVV10 of a compound with moments on an open d shell can be several times too narrow.", "r²SCAN+rVV10 can choose the wrong magnetic order, or give one to a crystal that really has none."], "values": {"is_altermagnet": false, "largest_spin_moment_within_a_sphere_μB": 4.14}, "structure": {"origin_choice": 2, "cell": {"a": 5.865, "b": 13.186, "c": 22.777}, "sites": [["Rb", "16g", 0.125, 0.125, 0.4447], ["Mn", "8a", 0.125, 0.125, 0.125], ["Si", "8b", 0.125, 0.125, 0.625], ["S", "32h", 0.0901, 0.2821, 0.9284]], "relaxed_in": "r²SCAN+rVV10", "starting_structure": "a calculated one, made by putting other elements into a structure from the Materials Project or the Crystallography Open Database and relaxing it with the learned potential PET-OMat"}, "ground_state": {"method": "r²SCAN+rVV10", "program": "dft", "energy_above_hull_meV_per_atom": 1, "magnetic_order": "antiferromagnetic"}, "notes_on_the_results": {"notes": ["In the calculated order, spins are opposed in all of the Mn–Mn pairs at 5.87 Å and in 1/4 at 6.74 Å. The real crystal's pattern can be another.", "It isn't an altermagnet, since a translation takes one spin's atoms to the other's, which makes the two spins' bands the same at every k-point. None of the orders that were searched is one."]}}